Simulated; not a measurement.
{"formula": "Cs2RbEuCl6", "space_group": "R-3m", "property": "band gap", "method": {"name": "HSE06, without phonons or spin–orbit coupling", "program": "dft", "known_error": "We have no test on trivalent europium, whose empty 4f level may set the gap, and in our tests on three chalcogenides of divalent europium, whose gaps start from 4f levels, HSE06 was 1 to 1.5 eV narrower than the measured gap."}, "notes": ["The least direct gap is taken within one spin.", "HSE06 with spin–orbit coupling isn't set up here for magnets.", "Spin–orbit coupling, which is left out, splits a partly filled f shell, and may change this gap markedly.", "Coordinates of k are in the reciprocal axes of the conventional cell.", "The remaining notes are on the crystal's structure and ground state.", "r²SCAN puts Eu's filled 4f levels too high, which narrows the gap of a compound of divalent Eu or closes it, and its volume can be 5% too small. It also binds trivalent Eu too weakly, by about 0.6 eV for each Eu atom beyond its usual error, in our test against measurement.", "r²SCAN+rVV10 can choose the wrong magnetic order, or give one to a crystal that really has none."], "caution": "The crystal's structure or ground state is in some doubt; see the notes after the results.", "structure": {"cell": {"a": 7.721, "c": 22.158}, "sites": [["Cs", "6c", 0, 0, 0.224], ["Rb", "3a", 0, 0, 0], ["Eu", "3b", 0, 0, 0.5], ["Cl", "18h", 0.1658, 0.8342, 0.5674]], "relaxed_in": "r²SCAN+rVV10", "starting_structure": "a calculated one from the Alexandria database"}, "values": {"band_gap_eV": 2.7, "gap_type": "indirect", "valence_top_at": "Γ", "conduction_bottom_at": "zone-boundary point k = (0, 0, 1.5)", "least_direct_gap_eV": 2.74, "least_direct_gap_at": "zone-boundary point k = (0, 0, 1.5)", "band_gap_with_spin_orbit_eV": null}, "ground_state": {"method": "r²SCAN+rVV10", "program": "dft", "energy_above_hull_meV_per_atom": 44, "band_gap_eV": 0.49, "magnetic_order": "ferromagnetic", "kind_of_order_is_decided_in_this_method": false}, "notes_on_the_results": {"notes": ["Both edges belong to the majority spin.", "The remaining notes are on the crystal's structure and ground state.", "The crystal's relaxation moved far from the starting structure.", "The crystal's relaxation began in space group Fm-3m with 10 atoms in the primitive cell, and didn't keep that symmetry.", "Its Eu has a moment of about 6 μB, which marks it as trivalent, or nearly so. The real trivalent ion has no moment in its ground state, since its orbital moment, which is left out here, cancels its spin. r²SCAN+rVV10 also puts its one empty majority-spin 4f level at or just above the Fermi level, which closes any real gap or makes it far too narrow.", "The magnetic order is undecided, since the lowest states are too close to rank with confidence. The spins lie 7.7 Å or more apart and hardly couple, so they would be paramagnetic at all but the lowest temperatures."]}, "run_times": {"this_property": ["HSE06 single point with band energies (10 atoms, 25 k-points, bands at 3 k-points, spin-polarised): 36 s on 16 vCPUs (Intel Xeon)."]}}